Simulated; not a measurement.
{"material": "amorphous B₀.₆Y₀.₄O₀.₉₁N₀.₃₉ on 4H-SiC", "family": "amorphous insulators on GaN and silicon carbide", "design": {"channel": "4H-SiC", "host": "B", "guest": "Y", "share": 0.4, "nitrogen": 0.3}, "what": "one periodic stack of amorphous B₀.₆Y₀.₄O₀.₉₁N₀.₃₉ and 4H-SiC(0001), with two interfaces", "formula": "Y20B30C120H24N22O54Si120", "method": "Quenched from the melt with the learned potential PET-MAD, and partly relaxed in r²SCAN with the channel's inner planes held. The barriers use this stack's line-up, HSE06 edges for the channel, and dielectric-dependent PBE0 edges for the vibrating glass. The channel is two mirrored halves, whose backs are capped with hydrogen and face each other across a gap.", "check_against_measurements": {"summary": "Barriers for holes were compared with 18 photoemission values from three groups, mostly of simple oxides on GaN. A change of insulator within one group's values was 0.63 eV off, against 1.03 eV for predicting no change, but among the metal oxides alone it was hardly better than predicting no change. Barriers for electrons failed the same check (1.6 eV off, no better than no change), and oxynitrides, the interface's own dipole and the other properties are unchecked.", "properties": {"barrier for holes": {"bar": "missed, with an error in a change of 0.63 eV, where 0.5 was allowed and predicting no change gives 1.03", "least_change_taken_as_resolved": "0.65 eV"}}, "failed": {"barrier for electrons": "an error in a change of 1.63 eV, against a bar of 0.50 and 1.60 for predicting no change"}}, "known_limit": "Against 12 measured cases on GaN and SiC, ten of this method's conduction edges were within about 0.8 eV, as often high as low. MgO's was about 3 eV too low, and that of an oxide of Al and Ti 1.5 eV too high. So a change in the barrier for electrons between insulators was no better than predicting none.", "caveats": ["By our own rule, a cell is partly crystallised if its cations' strongest Bragg peak is over half a perfect crystal's. Glassy ones have 0.15 to 0.4 of it, and some lie between.", "The hybrid's gaps of these glasses can miss those of real films by about 2 eV either way. Silica's is 9.9 eV against a measured 8.9 (Afanas'ev and Stesmans, 2000), and MgO's barriers on GaN are 2.3 eV for holes and 0.1 for electrons, against a measured 1.2 and 2.8 (Supardan and colleagues, 2019)."], "quench_ps": 13.8, "partly_crystallised": false, "strongest_bragg_peak_of_the_cations": 0.175, "barriers_ev": {"electrons": 0.828, "holes": 1.646}, "r2scan_gap_at_one_k_point_ev": 2.251, "largest_force_left_ev_angstrom": 0.088, "structure_from_learned_potential": {"lattice_angstrom": [[9.228, 5.328, 0.0], [-9.228, 5.328, 0.0], [0.0, 0.0, 46.569]], "sites_fractional": [["Si", 0.0046, 0.5087, 0.5882], ["Si", 0.1631, 0.8357, 0.5879], ["Si", 0.0091, 0.0087, 0.5878], ["Si", 0.1732, 0.3395, 0.5897], ["Si", 0.326, 0.6664, 0.5878], ["Si", 0.3442, 0.1809, 0.5915], ["Si", 0.5049, 0.5055, 0.5884], ["Si", 0.6654, 0.8351, 0.5867], ["Si", 0.5026, 0.0034, 0.5879], ["Si", 0.6792, 0.342, 0.5895], ["Si", 0.8336, 0.6828, 0.5903], ["Si", 0.8392, 0.1748, 0.59], ["C", 0.1658, 0.6719, 0.5738], ["C", 0.3348, 0.0049, 0.5764], ["C", 0.1748, 0.175, 0.5752], ["C", 0.3371, 0.5043, 0.575], ["C", 0.4983, 0.8343, 0.5751], ["C", 0.5103, 0.3412, 0.5757], ["C", 0.6676, 0.6718, 0.5743], ["C", 0.8356, 0.0053, 0.5761], ["C", 0.6709, 0.1708, 0.5755], ["C", 0.8389, 0.5132, 0.576], ["C", 0.0008, 0.8393, 0.5744], ["C", 0.0044, 0.3394, 0.5754], ["Si", 0.1658, 0.667, 0.5339], ["Si", 0.3333, 0.0013, 0.5352], ["Si", 0.1687, 0.1684, 0.5349], ["Si", 0.3337, 0.5, 0.5346], ["Si", 0.4994, 0.8331, 0.5343], ["Si", 0.5017, 0.3343, 0.535], ["Si", 0.6669, 0.667, 0.5341], ["Si", 0.8339, 0.0016, 0.5348], ["Si", 0.6675, 0.1677, 0.5347], ["Si", 0.8342, 0.5029, 0.5351], ["Si", 0.9999, 0.8338, 0.5343], ["Si", 0.0006, 0.334, 0.5348], ["C", 0.1667, 0.5, 0.521], ["C", 0.3333, 0.8333, 0.521], ["C", 0.1667, 1.0, 0.521], ["C", 0.3333, 0.3333, 0.521], ["C", 0.5, 0.6667, 0.521], ["C", 0.5, 0.1667, 0.521], ["C", 0.6667, 0.5, 0.521], ["C", 0.8333, 0.8333, 0.521], ["C", 0.6667, 1.0, 0.521], ["C", 0.8333, 0.3333, 0.521], ["C", 0.0, 0.6667, 0.521], ["C", 0.0, 0.1667, 0.521], ["Si", 0.1667, 0.5, 0.4803], ["Si", 0.3333, 0.8333, 0.4803], ["Si", 0.1667, 1.0, 0.4803], ["Si", 0.3333, 0.3333, 0.4803], ["Si", 0.5, 0.6667, 0.4803], ["Si", 0.5, 0.1667, 0.4803], ["Si", 0.6667, 0.5, 0.4803], ["Si", 0.8333, 0.8333, 0.4803], ["Si", 0.6667, 1.0, 0.4803], ["Si", 0.8333, 0.3333, 0.4803], ["Si", 0.0, 0.6667, 0.4803], ["Si", 0.0, 0.1667, 0.4803], ["C", 0.1667, 0.6667, 0.4668], ["C", 0.3333, 0.0, 0.4668], ["C", 0.1667, 0.1667, 0.4668], ["C", 0.3333, 0.5, 0.4668], ["C", 0.5, 0.8333, 0.4668], ["C", 0.5, 0.3333, 0.4668], ["C", 0.6667, 0.6667, 0.4668], ["C", 0.8333, 0.0, 0.4668], ["C", 0.6667, 0.1667, 0.4668], ["C", 0.8333, 0.5, 0.4668], ["C", 0.0, 0.8333, 0.4668], ["C", 0.0, 0.3333, 0.4668], ["Si", 0.1667, 0.6667, 0.4263], ["Si", 0.3333, 0.0, 0.4263], ["Si", 0.1667, 0.1667, 0.4263], ["Si", 0.3333, 0.5, 0.4263], ["Si", 0.5, 0.8333, 0.4263], ["Si", 0.5, 0.3333, 0.4263], ["Si", 0.6667, 0.6667, 0.4263], ["Si", 0.8333, 0.0, 0.4263], ["Si", 0.6667, 0.1667, 0.4263], ["Si", 0.8333, 0.5, 0.4263], ["Si", 0.0, 0.8333, 0.4263], ["Si", 0.0, 0.3333, 0.4263], ["C", 1.0, 0.5, 0.4129], ["C", 0.1667, 0.8333, 0.4129], ["C", 0.0, 0.0, 0.4129], ["C", 0.1667, 0.3333, 0.4129], ["C", 0.3333, 0.6667, 0.4129], ["C", 0.3333, 0.1667, 0.4129], ["C", 0.5, 0.5, 0.4129], ["C", 0.6667, 0.8333, 0.4129], ["C", 0.5, 1.0, 0.4129], ["C", 0.6667, 0.3333, 0.4129], ["C", 0.8333, 0.6667, 0.4129], ["C", 0.8333, 0.1667, 0.4129], ["Si", 1.0, 0.5, 0.3722], ["Si", 0.1667, 0.8333, 0.3722], ["Si", 0.0, 0.0, 0.3722], ["Si", 0.1667, 0.3333, 0.3722], ["Si", 0.3333, 0.6667, 0.3722], ["Si", 0.3333, 0.1667, 0.3722], ["Si", 0.5, 0.5, 0.3722], ["Si", 0.6667, 0.8333, 0.3722], ["Si", 0.5, 1.0, 0.3722], ["Si", 0.6667, 0.3333, 0.3722], ["Si", 0.8333, 0.6667, 0.3722], ["Si", 0.8333, 0.1667, 0.3722], ["C", 0.1667, 0.6667, 0.3587], ["C", 0.3333, 0.0, 0.3587], ["C", 0.1667, 0.1667, 0.3587], ["C", 0.3333, 0.5, 0.3587], ["C", 0.5, 0.8333, 0.3587], ["C", 0.5, 0.3333, 0.3587], ["C", 0.6667, 0.6667, 0.3587], ["C", 0.8333, 0.0, 0.3587], ["C", 0.6667, 0.1667, 0.3587], ["C", 0.8333, 0.5, 0.3587], ["C", 0.0, 0.8333, 0.3587], ["C", 0.0, 0.3333, 0.3587], ["H", 0.1667, 0.6667, 0.3357], ["H", 0.3333, 0.0, 0.3357], ["H", 0.1667, 0.1667, 0.3357], ["H", 0.3333, 0.5, 0.3357], ["H", 0.5, 0.8333, 0.3357], ["H", 0.5, 0.3333, 0.3357], ["H", 0.6667, 0.6667, 0.3357], ["H", 0.8333, 0.0, 0.3357], ["H", 0.6667, 0.1667, 0.3357], ["H", 0.8333, 0.5, 0.3357], ["H", 0.0, 0.8333, 0.3357], ["H", 0.0, 0.3333, 0.3357], ["Si", 0.006, 0.5059, 0.0014], ["Si", 0.1683, 0.8326, 0.0007], ["Si", 0.9959, 0.9994, 0.9994], ["Si", 0.1697, 0.3361, 0.9998], ["Si", 0.335, 0.6686, 0.0026], ["Si", 0.3306, 0.1667, 0.9988], ["Si", 0.5008, 0.5009, 0.0011], ["Si", 0.6536, 0.8243, 0.9991], ["Si", 0.5041, 0.0033, 0.0012], ["Si", 0.6638, 0.3325, 0.9995], ["Si", 0.8327, 0.6673, 0.9995], ["Si", 0.831, 0.1679, 0.0016], ["C", 0.1684, 0.6685, 0.0156], ["C", 0.3343, 0.001, 0.0124], ["C", 0.1636, 0.166, 0.0131], ["C", 0.3341, 0.5012, 0.0144], ["C", 0.4991, 0.8353, 0.0145], ["C", 0.4986, 0.3327, 0.0135], ["C", 0.667, 0.6682, 0.0139], ["C", 0.826, 0.9962, 0.0119], ["C", 0.6671, 0.1696, 0.0152], ["C", 0.8343, 0.5002, 0.0124], ["C", 0.0014, 0.8348, 0.0127], ["C", 0.0005, 0.3346, 0.0129], ["Si", 0.1669, 0.667, 0.0552], ["Si", 0.3335, 0.0005, 0.0537], ["Si", 0.1662, 0.1665, 0.0537], ["Si", 0.3334, 0.4998, 0.0545], ["Si", 0.5004, 0.8339, 0.0547], ["Si", 0.4998, 0.333, 0.0539], ["Si", 0.6669, 0.6673, 0.0541], ["Si", 0.8315, 0.9987, 0.0536], ["Si", 0.6667, 0.1675, 0.0549], ["Si", 0.8332, 0.4998, 0.0537], ["Si", 0.0004, 0.8338, 0.0537], ["Si", 0.0001, 0.3336, 0.0541], ["C", 0.1667, 0.5, 0.0675], ["C", 0.3333, 0.8333, 0.0675], ["C", 0.1667, 1.0, 0.0675], ["C", 0.3333, 0.3333, 0.0675], ["C", 0.5, 0.6667, 0.0675], ["C", 0.5, 0.1667, 0.0675], ["C", 0.6667, 0.5, 0.0675], ["C", 0.8333, 0.8333, 0.0675], ["C", 0.6667, 1.0, 0.0675], ["C", 0.8333, 0.3333, 0.0675], ["C", 0.0, 0.6667, 0.0675], ["C", 0.0, 0.1667, 0.0675], ["Si", 0.1667, 0.5, 0.1081], ["Si", 0.3333, 0.8333, 0.1081], ["Si", 0.1667, 1.0, 0.1081], ["Si", 0.3333, 0.3333, 0.1081], ["Si", 0.5, 0.6667, 0.1081], ["Si", 0.5, 0.1667, 0.1081], ["Si", 0.6667, 0.5, 0.1081], ["Si", 0.8333, 0.8333, 0.1081], ["Si", 0.6667, 1.0, 0.1081], ["Si", 0.8333, 0.3333, 0.1081], ["Si", 0.0, 0.6667, 0.1081], ["Si", 0.0, 0.1667, 0.1081], ["C", 0.1667, 0.6667, 0.1217], ["C", 0.3333, 0.0, 0.1217], ["C", 0.1667, 0.1667, 0.1217], ["C", 0.3333, 0.5, 0.1217], ["C", 0.5, 0.8333, 0.1217], ["C", 0.5, 0.3333, 0.1217], ["C", 0.6667, 0.6667, 0.1217], ["C", 0.8333, 0.0, 0.1217], ["C", 0.6667, 0.1667, 0.1217], ["C", 0.8333, 0.5, 0.1217], ["C", 0.0, 0.8333, 0.1217], ["C", 0.0, 0.3333, 0.1217], ["Si", 0.1667, 0.6667, 0.1622], ["Si", 0.3333, 0.0, 0.1622], ["Si", 0.1667, 0.1667, 0.1622], ["Si", 0.3333, 0.5, 0.1622], ["Si", 0.5, 0.8333, 0.1622], ["Si", 0.5, 0.3333, 0.1622], ["Si", 0.6667, 0.6667, 0.1622], ["Si", 0.8333, 0.0, 0.1622], ["Si", 0.6667, 0.1667, 0.1622], ["Si", 0.8333, 0.5, 0.1622], ["Si", 0.0, 0.8333, 0.1622], ["Si", 0.0, 0.3333, 0.1622], ["C", 1.0, 0.5, 0.1756], ["C", 0.1667, 0.8333, 0.1756], ["C", 0.0, 0.0, 0.1756], ["C", 0.1667, 0.3333, 0.1756], ["C", 0.3333, 0.6667, 0.1756], ["C", 0.3333, 0.1667, 0.1756], ["C", 0.5, 0.5, 0.1756], ["C", 0.6667, 0.8333, 0.1756], ["C", 0.5, 1.0, 0.1756], ["C", 0.6667, 0.3333, 0.1756], ["C", 0.8333, 0.6667, 0.1756], ["C", 0.8333, 0.1667, 0.1756], ["Si", 1.0, 0.5, 0.2163], ["Si", 0.1667, 0.8333, 0.2163], ["Si", 0.0, 0.0, 0.2163], ["Si", 0.1667, 0.3333, 0.2163], ["Si", 0.3333, 0.6667, 0.2163], ["Si", 0.3333, 0.1667, 0.2163], ["Si", 0.5, 0.5, 0.2163], ["Si", 0.6667, 0.8333, 0.2163], ["Si", 0.5, 1.0, 0.2163], ["Si", 0.6667, 0.3333, 0.2163], ["Si", 0.8333, 0.6667, 0.2163], ["Si", 0.8333, 0.1667, 0.2163], ["C", 0.1667, 0.6667, 0.2298], ["C", 0.3333, 0.0, 0.2298], ["C", 0.1667, 0.1667, 0.2298], ["C", 0.3333, 0.5, 0.2298], ["C", 0.5, 0.8333, 0.2298], ["C", 0.5, 0.3333, 0.2298], ["C", 0.6667, 0.6667, 0.2298], ["C", 0.8333, 0.0, 0.2298], ["C", 0.6667, 0.1667, 0.2298], ["C", 0.8333, 0.5, 0.2298], ["C", 0.0, 0.8333, 0.2298], ["C", 0.0, 0.3333, 0.2298], ["H", 0.1667, 0.6667, 0.2528], ["H", 0.3333, 0.0, 0.2528], ["H", 0.1667, 0.1667, 0.2528], ["H", 0.3333, 0.5, 0.2528], ["H", 0.5, 0.8333, 0.2528], ["H", 0.5, 0.3333, 0.2528], ["H", 0.6667, 0.6667, 0.2528], ["H", 0.8333, 0.0, 0.2528], ["H", 0.6667, 0.1667, 0.2528], ["H", 0.8333, 0.5, 0.2528], ["H", 0.0, 0.8333, 0.2528], ["H", 0.0, 0.3333, 0.2528], ["B", 0.1573, 0.5586, 0.6388], ["O", 0.6444, 0.6225, 0.8103], ["B", 0.9083, 0.5121, 0.9038], ["O", 0.9233, 0.5994, 0.7484], ["B", 0.4249, 0.6129, 0.7503], ["N", 0.4096, 0.7907, 0.8614], ["O", 0.1648, 0.4777, 0.7966], ["B", 0.484, 0.8588, 0.7648], ["O", 0.5502, 0.0295, 0.9665], ["O", 0.9428, 0.7566, 0.7958], ["O", 0.0174, 0.0162, 0.6224], ["O", 0.117, 0.5753, 0.8367], ["Y", 0.7002, 0.6636, 0.9314], ["B", 0.4616, 0.7087, 0.9494], ["Y", 0.1714, 0.9937, 0.7144], ["Y", 0.0111, 0.3516, 0.934], ["B", 0.0884, 0.1911, 0.9003], ["O", 0.0573, 0.9807, 0.8205], ["B", 0.7291, 0.9551, 0.7762], ["O", 0.81, 0.1783, 0.9652], ["O", 0.4322, 0.5043, 0.7581], ["O", 0.63, 0.4015, 0.7685], ["Y", 0.6858, 0.2362, 0.7773], ["N", 0.8306, 0.7234, 0.6269], ["O", 0.6027, 0.7857, 0.9637], ["Y", 0.9785, 0.6875, 0.6557], ["O", 0.5058, 0.9915, 0.6234], ["Y", 0.4094, 0.9511, 0.827], ["O", 0.3204, 0.1671, 0.9645], ["N", 0.3709, 0.2001, 0.6273], ["O", 0.825, 0.6617, 0.9654], ["Y", 0.6606, 0.0031, 0.6541], ["B", 0.7943, 0.6561, 0.7006], ["Y", 0.0289, 0.1659, 0.651], ["B", 0.436, 0.2145, 0.8219], ["O", 0.5163, 0.5156, 0.6238], ["N", 0.0361, 0.2839, 0.7601], ["N", 0.042, 0.5327, 0.8891], ["B", 0.0415, 0.3769, 0.7351], ["O", 0.8692, 0.6226, 0.8994], ["B", 0.5545, 0.4904, 0.8163], ["N", 0.8495, 0.2033, 0.6284], ["O", 0.1929, 0.2402, 0.7924], ["B", 0.9475, 0.0003, 0.9366], ["O", 0.1779, 0.557, 0.6686], ["O", 0.1458, 0.5176, 0.7341], ["N", 0.2898, 0.6475, 0.6236], ["O", 0.5003, 0.8018, 0.6824], ["O", 0.6961, 0.6713, 0.7177], ["O", 0.7582, 0.8538, 0.7643], ["Y", 0.3575, 0.341, 0.9375], ["B", 0.2933, 0.2952, 0.6837], ["O", 0.5016, 0.5077, 0.9666], ["B", 0.1705, 0.4893, 0.8263], ["O", 0.6013, 0.4185, 0.9242], ["O", 0.5231, 0.154, 0.68], ["N", 0.7286, 0.3558, 0.6258], ["B", 0.7279, 0.0806, 0.8178], ["B", 0.1917, 0.6789, 0.9626], ["N", 0.6525, 0.1389, 0.8257], ["O", 0.1542, 0.7909, 0.7384], ["N", 0.1807, 0.166, 0.6854], ["O", 0.1753, 0.3478, 0.9652], ["B", 0.0055, 0.7078, 0.7297], ["B", 0.6695, 0.1657, 0.9626], ["Y", 0.3312, 0.0019, 0.6459], ["O", 0.459, 0.6541, 0.9228], ["Y", 0.1954, 0.1991, 0.8401], ["B", 0.7895, 0.2119, 0.7115], ["O", 0.9581, 0.6428, 0.8525], ["B", 0.0374, 0.5775, 0.8603], ["N", 0.4593, 0.3595, 0.8239], ["B", 0.9127, 0.6966, 0.8742], ["B", 0.8587, 0.3481, 0.6294], ["O", 0.807, 0.8944, 0.6636], ["B", 0.5334, 0.1707, 0.7091], ["Y", 0.394, 0.2774, 0.7648], ["O", 0.4205, 0.1464, 0.727], ["O", 0.0607, 0.5415, 0.9658], ["Y", 0.5651, 0.3697, 0.6517], ["N", 0.0037, 0.4954, 0.6275], ["N", 0.8846, 0.8878, 0.9166], ["O", 0.6721, 0.2215, 0.7225], ["O", 0.6628, 0.8274, 0.6234], ["N", 0.0474, 0.0816, 0.8792], ["N", 0.8255, 0.3965, 0.9219], ["N", 0.1971, 0.3407, 0.9027], ["B", 0.7806, 0.8146, 0.6383], ["O", 0.7705, 0.0931, 0.6969], ["O", 0.2258, 0.4314, 0.8438], ["Y", 0.7463, 0.6313, 0.7636], ["O", 0.9727, 0.9884, 0.965], ["O", 0.3856, 0.8284, 0.7857], ["O", 0.147, 0.8241, 0.6231], ["O", 0.0008, 0.1428, 0.9268], ["O", 0.9251, 0.325, 0.7165], ["O", 0.2214, 0.8644, 0.6828], ["Y", 0.4245, 0.6084, 0.6526], ["B", 0.0327, 0.3772, 0.7823], ["N", 0.6583, 0.2952, 0.9631], ["N", 0.9523, 0.753, 0.7061], ["Y", 0.2717, 0.7132, 0.7047], ["O", 0.405, 0.4238, 0.6823], ["O", 0.9221, 0.401, 0.7871], ["N", 0.445, 0.7417, 0.7423], ["O", 0.1545, 0.1363, 0.7474], ["O", 0.1772, 0.3426, 0.6249], ["O", 0.9111, 0.8206, 0.8685], ["Y", 0.2782, 0.5664, 0.8844], ["B", 0.9468, 0.9374, 0.8891], ["O", 0.4497, 0.1553, 0.7963], ["Y", 0.6718, 0.8666, 0.7181], ["B", 0.5423, 0.813, 0.8606], ["B", 0.1213, 0.2136, 0.7667], ["O", 0.6664, 0.8234, 0.8596], ["O", 0.7546, 0.5552, 0.6796], ["Y", 0.8206, 0.8452, 0.825], ["Y", 0.1087, 0.6644, 0.781], ["B", 0.0672, 0.8698, 0.8087], ["N", 0.7945, 0.0182, 0.8038], ["B", 0.6939, 0.3757, 0.9352], ["N", 0.627, 0.9876, 0.7616], ["N", 0.3312, 0.685, 0.9648], ["O", 0.3603, 0.1226, 0.8438], ["O", 0.1772, 0.7991, 0.9657], ["O", 0.184, 0.8524, 0.8102]]}, "structure_after_r2scan": {"lattice_angstrom": [[9.228, 5.328, 0.0], [-9.228, 5.328, 0.0], [0.0, 0.0, 46.569]], "sites_fractional": [["Si", 0.0018, 0.5027, 0.5876], ["Si", 0.1607, 0.8317, 0.5873], ["Si", 0.0031, 0.0034, 0.5882], ["Si", 0.1716, 0.3346, 0.5888], ["Si", 0.324, 0.6621, 0.5882], ["Si", 0.3418, 0.1737, 0.5907], ["Si", 0.5035, 0.5007, 0.5877], ["Si", 0.6649, 0.8306, 0.5863], ["Si", 0.4985, 0.9981, 0.5878], ["Si", 0.6769, 0.3357, 0.5884], ["Si", 0.8316, 0.6759, 0.5894], ["Si", 0.8353, 0.1678, 0.5895], ["C", 0.164, 0.6677, 0.5738], ["C", 0.3322, 0.9999, 0.5757], ["C", 0.1711, 0.1691, 0.5754], ["C", 0.3356, 0.5006, 0.5749], ["C", 0.4968, 0.8301, 0.5754], ["C", 0.5077, 0.3366, 0.5752], ["C", 0.6657, 0.6671, 0.5738], ["C", 0.833, 0.0007, 0.5755], ["C", 0.6676, 0.1647, 0.575], ["C", 0.8372, 0.5079, 0.5753], ["C", 0.9987, 0.8362, 0.5743], ["C", 0.002, 0.3343, 0.5753], ["Si", 0.1657, 0.6664, 0.5339], ["Si", 0.3328, 0.0003, 0.5349], ["Si", 0.1679, 0.1671, 0.5349], ["Si", 0.3337, 0.4997, 0.5345], ["Si", 0.4989, 0.8322, 0.5344], ["Si", 0.5015, 0.3337, 0.5347], ["Si", 0.6666, 0.6662, 0.5339], ["Si", 0.8334, 0.0008, 0.5345], ["Si", 0.6668, 0.1662, 0.5345], ["Si", 0.8342, 0.5023, 0.5347], ["Si", 0.9996, 0.8337, 0.5343], ["Si", 0.0003, 0.3331, 0.5346], ["C", 0.1667, 0.5, 0.521], ["C", 0.3333, 0.8333, 0.521], ["C", 0.1667, 1.0, 0.521], ["C", 0.3333, 0.3333, 0.521], ["C", 0.5, 0.6667, 0.521], ["C", 0.5, 0.1667, 0.521], ["C", 0.6667, 0.5, 0.521], ["C", 0.8333, 0.8333, 0.521], ["C", 0.6667, 1.0, 0.521], ["C", 0.8333, 0.3333, 0.521], ["C", 0.0, 0.6667, 0.521], ["C", 0.0, 0.1667, 0.521], ["Si", 0.1667, 0.5, 0.4803], ["Si", 0.3333, 0.8333, 0.4803], ["Si", 0.1667, 1.0, 0.4803], ["Si", 0.3333, 0.3333, 0.4803], ["Si", 0.5, 0.6667, 0.4803], ["Si", 0.5, 0.1667, 0.4803], ["Si", 0.6667, 0.5, 0.4803], ["Si", 0.8333, 0.8333, 0.4803], ["Si", 0.6667, 1.0, 0.4803], ["Si", 0.8333, 0.3333, 0.4803], ["Si", 0.0, 0.6667, 0.4803], ["Si", 0.0, 0.1667, 0.4803], ["C", 0.1667, 0.6667, 0.4668], ["C", 0.3333, 0.0, 0.4668], ["C", 0.1667, 0.1667, 0.4668], ["C", 0.3333, 0.5, 0.4668], ["C", 0.5, 0.8333, 0.4668], ["C", 0.5, 0.3333, 0.4668], ["C", 0.6667, 0.6667, 0.4668], ["C", 0.8333, 0.0, 0.4668], ["C", 0.6667, 0.1667, 0.4668], ["C", 0.8333, 0.5, 0.4668], ["C", 0.0, 0.8333, 0.4668], ["C", 0.0, 0.3333, 0.4668], ["Si", 0.1667, 0.6667, 0.4263], ["Si", 0.3333, 0.0, 0.4263], ["Si", 0.1667, 0.1667, 0.4263], ["Si", 0.3333, 0.5, 0.4263], ["Si", 0.5, 0.8333, 0.4263], ["Si", 0.5, 0.3333, 0.4263], ["Si", 0.6667, 0.6667, 0.4263], ["Si", 0.8333, 0.0, 0.4263], ["Si", 0.6667, 0.1667, 0.4263], ["Si", 0.8333, 0.5, 0.4263], ["Si", 0.0, 0.8333, 0.4263], ["Si", 0.0, 0.3333, 0.4263], ["C", 1.0, 0.5, 0.4129], ["C", 0.1667, 0.8333, 0.4129], ["C", 0.0, 0.0, 0.4129], ["C", 0.1667, 0.3333, 0.4129], ["C", 0.3333, 0.6667, 0.4129], ["C", 0.3333, 0.1667, 0.4129], ["C", 0.5, 0.5, 0.4129], ["C", 0.6667, 0.8333, 0.4129], ["C", 0.5, 1.0, 0.4129], ["C", 0.6667, 0.3333, 0.4129], ["C", 0.8333, 0.6667, 0.4129], ["C", 0.8333, 0.1667, 0.4129], ["Si", 1.0, 0.5, 0.3722], ["Si", 0.1667, 0.8333, 0.3722], ["Si", 0.0, 0.0, 0.3722], ["Si", 0.1667, 0.3333, 0.3722], ["Si", 0.3333, 0.6667, 0.3722], ["Si", 0.3333, 0.1667, 0.3722], ["Si", 0.5, 0.5, 0.3722], ["Si", 0.6667, 0.8333, 0.3722], ["Si", 0.5, 1.0, 0.3722], ["Si", 0.6667, 0.3333, 0.3722], ["Si", 0.8333, 0.6667, 0.3722], ["Si", 0.8333, 0.1667, 0.3722], ["C", 0.1667, 0.6667, 0.3587], ["C", 0.3333, 0.0, 0.3587], ["C", 0.1667, 0.1667, 0.3587], ["C", 0.3333, 0.5, 0.3587], ["C", 0.5, 0.8333, 0.3587], ["C", 0.5, 0.3333, 0.3587], ["C", 0.6667, 0.6667, 0.3587], ["C", 0.8333, 0.0, 0.3587], ["C", 0.6667, 0.1667, 0.3587], ["C", 0.8333, 0.5, 0.3587], ["C", 0.0, 0.8333, 0.3587], ["C", 0.0, 0.3333, 0.3587], ["H", 0.1667, 0.6667, 0.3357], ["H", 0.3333, 0.0, 0.3357], ["H", 0.1667, 0.1667, 0.3357], ["H", 0.3333, 0.5, 0.3357], ["H", 0.5, 0.8333, 0.3357], ["H", 0.5, 0.3333, 0.3357], ["H", 0.6667, 0.6667, 0.3357], ["H", 0.8333, 0.0, 0.3357], ["H", 0.6667, 0.1667, 0.3357], ["H", 0.8333, 0.5, 0.3357], ["H", 0.0, 0.8333, 0.3357], ["H", 0.0, 0.3333, 0.3357], ["Si", 0.0041, 0.5033, 0.0011], ["Si", 0.1667, 0.8302, 0.0003], ["Si", 0.9941, 0.9962, 0.9993], ["Si", 0.1685, 0.3329, 0.9998], ["Si", 0.3338, 0.6658, 0.0022], ["Si", 0.3289, 0.1629, 0.9989], ["Si", 0.4997, 0.4983, 0.0009], ["Si", 0.6525, 0.822, 0.9988], ["Si", 0.5023, 0.0002, 0.0009], ["Si", 0.6622, 0.3302, 0.9995], ["Si", 0.8311, 0.6643, 0.9992], ["Si", 0.8301, 0.1651, 0.0015], ["C", 0.167, 0.6662, 0.0154], ["C", 0.3331, 0.9981, 0.0125], ["C", 0.162, 0.163, 0.0131], ["C", 0.333, 0.499, 0.0142], ["C", 0.4979, 0.8328, 0.0143], ["C", 0.4972, 0.3304, 0.0134], ["C", 0.6659, 0.666, 0.0137], ["C", 0.8252, 0.9941, 0.0119], ["C", 0.6659, 0.1669, 0.0151], ["C", 0.833, 0.498, 0.0125], ["C", 0.0, 0.8324, 0.0125], ["C", 0.9995, 0.3324, 0.0127], ["Si", 0.1668, 0.6667, 0.055], ["Si", 0.3333, 0.9998, 0.0537], ["Si", 0.1659, 0.1659, 0.0536], ["Si", 0.3333, 0.4996, 0.0543], ["Si", 0.5, 0.8333, 0.0545], ["Si", 0.4995, 0.3327, 0.0538], ["Si", 0.6667, 0.667, 0.0539], ["Si", 0.8311, 0.9981, 0.0536], ["Si", 0.6664, 0.1671, 0.0548], ["Si", 0.833, 0.4994, 0.0537], ["Si", 0.0003, 0.8333, 0.0536], ["Si", 0.9998, 0.3332, 0.054], ["C", 0.1667, 0.5, 0.0675], ["C", 0.3333, 0.8333, 0.0675], ["C", 0.1667, 1.0, 0.0675], ["C", 0.3333, 0.3333, 0.0675], ["C", 0.5, 0.6667, 0.0675], ["C", 0.5, 0.1667, 0.0675], ["C", 0.6667, 0.5, 0.0675], ["C", 0.8333, 0.8333, 0.0675], ["C", 0.6667, 1.0, 0.0675], ["C", 0.8333, 0.3333, 0.0675], ["C", 0.0, 0.6667, 0.0675], ["C", 0.0, 0.1667, 0.0675], ["Si", 0.1667, 0.5, 0.1081], ["Si", 0.3333, 0.8333, 0.1081], ["Si", 0.1667, 1.0, 0.1081], ["Si", 0.3333, 0.3333, 0.1081], ["Si", 0.5, 0.6667, 0.1081], ["Si", 0.5, 0.1667, 0.1081], ["Si", 0.6667, 0.5, 0.1081], ["Si", 0.8333, 0.8333, 0.1081], ["Si", 0.6667, 1.0, 0.1081], ["Si", 0.8333, 0.3333, 0.1081], ["Si", 0.0, 0.6667, 0.1081], ["Si", 0.0, 0.1667, 0.1081], ["C", 0.1667, 0.6667, 0.1217], ["C", 0.3333, 0.0, 0.1217], ["C", 0.1667, 0.1667, 0.1217], ["C", 0.3333, 0.5, 0.1217], ["C", 0.5, 0.8333, 0.1217], ["C", 0.5, 0.3333, 0.1217], ["C", 0.6667, 0.6667, 0.1217], ["C", 0.8333, 0.0, 0.1217], ["C", 0.6667, 0.1667, 0.1217], ["C", 0.8333, 0.5, 0.1217], ["C", 0.0, 0.8333, 0.1217], ["C", 0.0, 0.3333, 0.1217], ["Si", 0.1667, 0.6667, 0.1622], ["Si", 0.3333, 0.0, 0.1622], ["Si", 0.1667, 0.1667, 0.1622], ["Si", 0.3333, 0.5, 0.1622], ["Si", 0.5, 0.8333, 0.1622], ["Si", 0.5, 0.3333, 0.1622], ["Si", 0.6667, 0.6667, 0.1622], ["Si", 0.8333, 0.0, 0.1622], ["Si", 0.6667, 0.1667, 0.1622], ["Si", 0.8333, 0.5, 0.1622], ["Si", 0.0, 0.8333, 0.1622], ["Si", 0.0, 0.3333, 0.1622], ["C", 1.0, 0.5, 0.1756], ["C", 0.1667, 0.8333, 0.1756], ["C", 0.0, 0.0, 0.1756], ["C", 0.1667, 0.3333, 0.1756], ["C", 0.3333, 0.6667, 0.1756], ["C", 0.3333, 0.1667, 0.1756], ["C", 0.5, 0.5, 0.1756], ["C", 0.6667, 0.8333, 0.1756], ["C", 0.5, 1.0, 0.1756], ["C", 0.6667, 0.3333, 0.1756], ["C", 0.8333, 0.6667, 0.1756], ["C", 0.8333, 0.1667, 0.1756], ["Si", 1.0, 0.5, 0.2163], ["Si", 0.1667, 0.8333, 0.2163], ["Si", 0.0, 0.0, 0.2163], ["Si", 0.1667, 0.3333, 0.2163], ["Si", 0.3333, 0.6667, 0.2163], ["Si", 0.3333, 0.1667, 0.2163], ["Si", 0.5, 0.5, 0.2163], ["Si", 0.6667, 0.8333, 0.2163], ["Si", 0.5, 1.0, 0.2163], ["Si", 0.6667, 0.3333, 0.2163], ["Si", 0.8333, 0.6667, 0.2163], ["Si", 0.8333, 0.1667, 0.2163], ["C", 0.1667, 0.6667, 0.2298], ["C", 0.3333, 0.0, 0.2298], ["C", 0.1667, 0.1667, 0.2298], ["C", 0.3333, 0.5, 0.2298], ["C", 0.5, 0.8333, 0.2298], ["C", 0.5, 0.3333, 0.2298], ["C", 0.6667, 0.6667, 0.2298], ["C", 0.8333, 0.0, 0.2298], ["C", 0.6667, 0.1667, 0.2298], ["C", 0.8333, 0.5, 0.2298], ["C", 0.0, 0.8333, 0.2298], ["C", 0.0, 0.3333, 0.2298], ["H", 0.1667, 0.6667, 0.2528], ["H", 0.3333, 0.0, 0.2528], ["H", 0.1667, 0.1667, 0.2528], ["H", 0.3333, 0.5, 0.2528], ["H", 0.5, 0.8333, 0.2528], ["H", 0.5, 0.3333, 0.2528], ["H", 0.6667, 0.6667, 0.2528], ["H", 0.8333, 0.0, 0.2528], ["H", 0.6667, 0.1667, 0.2528], ["H", 0.8333, 0.5, 0.2528], ["H", 0.0, 0.8333, 0.2528], ["H", 0.0, 0.3333, 0.2528], ["B", 0.1506, 0.5403, 0.6381], ["O", 0.6271, 0.5718, 0.8082], ["B", 0.908, 0.4972, 0.9041], ["O", 0.9091, 0.5533, 0.7465], ["B", 0.4114, 0.5659, 0.7481], ["N", 0.4022, 0.7434, 0.8559], ["O", 0.1413, 0.4262, 0.7969], ["B", 0.4694, 0.808, 0.7619], ["O", 0.549, 0.0261, 0.9662], ["O", 0.9252, 0.7095, 0.7941], ["O", 0.9982, 0.0109, 0.623], ["O", 0.0949, 0.5349, 0.8354], ["Y", 0.6951, 0.6552, 0.9315], ["B", 0.4585, 0.7029, 0.9491], ["Y", 0.153, 0.9497, 0.7139], ["Y", 0.008, 0.3394, 0.9347], ["B", 0.0865, 0.1773, 0.9005], ["O", 0.042, 0.9327, 0.8192], ["B", 0.7116, 0.8998, 0.7737], ["O", 0.8088, 0.1739, 0.9651], ["O", 0.4166, 0.4569, 0.7565], ["O", 0.6132, 0.3529, 0.7664], ["Y", 0.6671, 0.1851, 0.7755], ["N", 0.8236, 0.7047, 0.6261], ["O", 0.6005, 0.781, 0.9633], ["Y", 0.973, 0.6708, 0.6546], ["O", 0.4941, 0.9834, 0.6233], ["Y", 0.3932, 0.9009, 0.8235], ["O", 0.3183, 0.1587, 0.9645], ["N", 0.3693, 0.1901, 0.6263], ["O", 0.8221, 0.655, 0.9651], ["Y", 0.6412, 0.9759, 0.6532], ["B", 0.7803, 0.6141, 0.6997], ["Y", 0.0315, 0.1705, 0.651], ["B", 0.4177, 0.1629, 0.8192], ["O", 0.5144, 0.5057, 0.6233], ["N", 0.0176, 0.2417, 0.7587], ["N", 0.0378, 0.5109, 0.8888], ["B", 0.0261, 0.3374, 0.7341], ["O", 0.8805, 0.6159, 0.9011], ["B", 0.5361, 0.44, 0.8139], ["N", 0.8448, 0.1913, 0.628], ["O", 0.172, 0.1888, 0.79], ["B", 0.9416, 0.99, 0.9366], ["O", 0.1665, 0.5164, 0.6677], ["O", 0.1285, 0.4789, 0.7342], ["N", 0.2845, 0.6363, 0.6241], ["O", 0.4795, 0.7687, 0.681], ["O", 0.6699, 0.6109, 0.7157], ["O", 0.7448, 0.8054, 0.7601], ["Y", 0.358, 0.3317, 0.9378], ["B", 0.2875, 0.2428, 0.6811], ["O", 0.4997, 0.5021, 0.9663], ["B", 0.1477, 0.445, 0.8265], ["O", 0.6018, 0.4126, 0.9234], ["O", 0.5202, 0.1203, 0.6788], ["N", 0.7267, 0.3459, 0.6243], ["B", 0.7076, 0.0203, 0.8157], ["B", 0.1891, 0.6748, 0.9625], ["N", 0.6365, 0.085, 0.8227], ["O", 0.1389, 0.7502, 0.7372], ["N", 0.1809, 0.109, 0.6795], ["O", 0.174, 0.3407, 0.9651], ["B", 0.9895, 0.6691, 0.7292], ["B", 0.6684, 0.1618, 0.9628], ["Y", 0.3161, 0.9913, 0.6472], ["O", 0.4553, 0.6464, 0.9225], ["Y", 0.1808, 0.156, 0.8377], ["B", 0.781, 0.1705, 0.7099], ["O", 0.9568, 0.6266, 0.8532], ["B", 0.0295, 0.5524, 0.86], ["N", 0.438, 0.3074, 0.82], ["B", 0.9194, 0.6852, 0.8756], ["B", 0.8535, 0.3355, 0.6291], ["O", 0.7647, 0.8266, 0.6668], ["B", 0.526, 0.1314, 0.7081], ["Y", 0.3783, 0.232, 0.763], ["O", 0.4107, 0.103, 0.7255], ["O", 0.0586, 0.5365, 0.9655], ["Y", 0.564, 0.3557, 0.6499], ["N", 0.9997, 0.4839, 0.6269], ["N", 0.8795, 0.877, 0.9166], ["O", 0.6644, 0.1798, 0.7215], ["O", 0.6649, 0.8201, 0.6227], ["N", 0.0489, 0.0669, 0.8793], ["N", 0.8199, 0.3805, 0.9213], ["N", 0.1968, 0.3253, 0.9032], ["B", 0.7613, 0.7812, 0.6389], ["O", 0.7612, 0.0533, 0.6949], ["O", 0.2029, 0.388, 0.8442], ["Y", 0.7305, 0.5832, 0.7615], ["O", 0.9668, 0.9802, 0.9649], ["O", 0.3673, 0.7741, 0.7824], ["O", 0.1416, 0.8183, 0.6224], ["O", 0.995, 0.1313, 0.9262], ["O", 0.9187, 0.2841, 0.7134], ["O", 0.2008, 0.8231, 0.6812], ["Y", 0.4018, 0.5698, 0.6525], ["B", 0.0115, 0.3286, 0.782], ["N", 0.6572, 0.2913, 0.9631], ["N", 0.9333, 0.7194, 0.7071], ["Y", 0.2558, 0.6765, 0.7035], ["O", 0.3879, 0.3772, 0.6813], ["O", 0.9005, 0.3523, 0.7858], ["N", 0.4335, 0.6936, 0.7391], ["O", 0.1427, 0.1067, 0.7433], ["O", 0.18, 0.3383, 0.6244], ["O", 0.9166, 0.8079, 0.8694], ["Y", 0.2704, 0.5393, 0.8843], ["B", 0.9465, 0.924, 0.8896], ["O", 0.4329, 0.1043, 0.7936], ["Y", 0.6613, 0.8166, 0.7134], ["B", 0.5308, 0.7562, 0.858], ["B", 0.104, 0.1729, 0.7642], ["O", 0.6486, 0.7534, 0.8604], ["O", 0.7562, 0.5209, 0.6779], ["Y", 0.8072, 0.7895, 0.8254], ["Y", 0.0941, 0.6147, 0.7785], ["B", 0.0518, 0.8242, 0.8061], ["N", 0.7694, 0.9504, 0.8026], ["B", 0.6925, 0.3682, 0.935], ["N", 0.6113, 0.9374, 0.7597], ["N", 0.3291, 0.6816, 0.9642], ["O", 0.3431, 0.0732, 0.8412], ["O", 0.1744, 0.7948, 0.9654], ["O", 0.1711, 0.811, 0.8053]]}, "definitions": "The barrier for holes is the channel's valence edge less the insulator's, and that for electrons is the insulator's conduction edge less the channel's. By our own rule, the glass's valence edge passes over one filled level for every 20 anions, which in oxides usually puts it 0.2 to 0.7 eV under the highest, and with nitrogen can put it further. Its conduction edge passes over up to as many empty levels that are spread over fewer than ten atoms.", "run_times": ["r²SCAN and HSE06 on the channel's crystal (8 atoms): 8 s on 16 vCPUs (Intel Xeon).", "melt, quench and vibrations of the glass with PET-MAD, 6 runs (120 atoms): 2,911 to 3,081 s each on 4 vCPUs (AMD EPYC).", "r²SCAN relaxation of the glass in the DFT code, 6 runs (120 atoms): 282 to 682 s each on 16 vCPUs (Intel Xeon).", "levels of the glass in the DFT code, once with HSE06 and twice with dielectric-dependent PBE0, 6 runs (120 atoms): 299 to 639 s each on 16 vCPUs (Intel Xeon).", "melt and quench of the insulator on the channel with PET-MAD, 10 runs (294 atoms): 833 to 1,771 s each on 16 vCPUs (AMD EPYC, Intel Xeon).", "r²SCAN relaxation of the stack in the DFT code, 10 runs (390 atoms): 203 to 531 s each on 16 vCPUs (Intel Xeon)."]}